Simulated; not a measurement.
{"step": "Ru(hfac)2(CO)2* → Ru(hfac)(CO)2* + hfac*", "covered_by": "Zn*, 25 in the cell, or 15.7 a nm²", "abbreviations": {"hfac": "hexafluoroacetylacetonate, C5HO2F6"}, "face": "Ru(0001)", "about": "Part of a network of reactions for the thermal atomic layer deposition of Ru on itself. The slab was cut from the crystal at rev-vdW-DF2's lattice (a = 2.711, c = 4.276 Å), and is 6.4 Å thick, with its lowest 50% of atoms held. In rev-vdW-DF2's tests of this slab with Cl, CO and an adatom, a finer k-mesh than the energies' moved an energy of adsorption by up to 0.01 eV (0.5%), a wider cell (where the site was the same) by 0.01 eV (0.6%), and more held layers by 0.07 eV (3.3%), where the percentages are of those energies' mean size.", "method": "Plane-wave PAW DFT in our DFT code. rev-vdW-DF2 made the structures and vibrations, from starts that learned potentials proposed, and r²SCAN+rVV10, optB88-vdW and RPBE are single points on those structures. optB88-vdW is close kin to rev-vdW-DF2, so their agreement shows little. RPBE has no dispersion, so it binds large fragments too weakly, to the slab and to each other. A star marks what is adsorbed. Energies are electronic, with no zero-point energy unless they say so. PET-MAD ran with D3 dispersion. The slab is Ru100, with its lowest 50 atoms held, in a cell of 1.59 nm² by 30 Å, with a dipole correction. Its k-mesh is 2×2 shifted for structures and 3×3 shifted for energies, which are extrapolated from a Gaussian smearing of 0.2 eV. Each energy had a search for lower electronic states. rev-vdW-DF2's also tested for a magnet, and the other methods have spin only where it found one. In a bond or a structure the slab's atoms are marked (s) and the layer's (l), and z is from the slab's highest atom under the layer alone. Atoms count as bonded within 1.22 times the sum of their covalent radii plus 0.1 Å, and hollows of different stacking aren't told apart. Wavenumbers are with the slab held still, so by the reduced mass the stretch of a bond to one of its atoms is too low, by up to about half where that atom is much the lighter. The layer is held still too, so the stretch of a heavy atom's bond to one of its light atoms can be several times too low. The layer serves as the surface. Its atoms stay near their places in the lowest arrangement found in which all touch the slab, and none of the slab's moves by over about 1.8 Å. Each energy is taken against that layer alone. Whatever the equation names is added to the whole layer. Whether such a layer would form, or last at a process's temperature, isn't tested here. Each reactant and product is at its lowest found, in a cell of its own with the whole layer. But Ru(hfac)2(CO)2* was sought by landing the free molecule, so a lower form may lie behind a barrier. A path may pass through such a form, and the values still count from the given one.", "the_layer_alone_in_rev-vdW-DF2": {"copies_by_their_bonds": {"Zn to 3 Ru": 25}, "contacts_of_bonding_length_between_copies": {"Zn–Zn": 75}}, "search": "The learned potential PET-MAD began 64 scans, and refined the lowest. DFT tried 1 of its lowest paths, and a lower one may exist. Moves between sites are taken to be faster than the step.", "known_errors": ["Against 15 barriers of small molecules on Ru, Rh, Ir and NiAl, derived from measurements (three are those of functionals that match molecular beams, one of them RPBE), the mean absolute error was 0.41 eV (46% of the mean size) in rev-vdW-DF2, 0.50 (55%) in r²SCAN+rVV10, 0.35 (39%) in optB88-vdW and 0.16 (18%) in RPBE. On average rev-vdW-DF2 put the 7 from the gas 0.56 eV (77%) too low, the 5 splittings on the surface 0.29 eV (31%) too low and the 3 recombinations 0.28 eV (22%) too high. In rev-vdW-DF2, 29 differences between them of over 0.2 eV (0.87 on average) were 58% off, and 86% had the right sign. So rev-vdW-DF2 missed our pass mark (0.2 eV and 25%, with differences under 50% off and 85% right in sign). RPBE met it. Trends between faces are barely tested. No measured case had a halogen, a precursor or a large ligand, or was on Mo or a silicide.", "In all 26 whole reactions that were checked against tabulated enthalpies (of metal halides, carbonyls and RuO₄), all four methods put the way from the gaseous precursor to the film too far uphill, by a mean 1.6 to 1.9 eV a molecule (47% to 57% of the mean size). Their spread doesn't show this error, and how it's shared among the steps is unknown.", "That check is of clean faces. Among spectators only two values were checked, water's binding among O on Ru and CO's barrier to burning among O on Rh (with 0.44 of a layer, against the measured 0.5), and the mean absolute error was 0.18 eV (20% of the mean size) in rev-vdW-DF2, 0.33 (37%) in r²SCAN+rVV10, 0.18 (21%) in optB88-vdW and 0.27 (30%) in RPBE. These are too few for a pass.", "A lower arrangement may exist. A fragment that is no step's reactant has seldom had such a start.", "Of 161 random states and tops on covered faces, a search twice as long from another seed found one lower by over 0.1 eV for 29 (18%), by 1.12 eV at most, and only a higher one for 25. It found one for 1 of the 2 that had none.", "In 14 random cases with no spin in the narrower cells, VASP's r²SCAN+rVV10 gave the saddles' heights over their two ends within 0.008 eV of this program's on average (1.0% of their mean size), and 0.04 eV at worst."], "outcome": "The top is a saddle that was converged on DFT's forces, with a negative curvature along its mode. DFT relaxations from its two sides gave the structures before and after it. Those could stop at 0.05 eV/Å, so either may be a shelf and no true minimum. It's the highest point of a path of several stages, not all of which DFT followed. The reactants are still whole on both sides of this saddle, so it only changes how they're bound. ", "top_above_the_reactants_eV": {"covered": {"rev-vdW-DF2": 1.14, "r²SCAN+rVV10": 1.01, "optB88-vdW": 0.97, "RPBE": 1.99, "range": "1.02 eV, 80% of their mean size (0.17 eV without RPBE)"}}, "top_above_the_free_molecule_eV": {"covered": {"rev-vdW-DF2": 0.69, "r²SCAN+rVV10": 0.37, "optB88-vdW": 0.31, "RPBE": 2.25, "range": "1.94 eV, 214% of their mean size (0.38 eV without RPBE)", "signs": "agree"}}, "rates": {"about": "By transition-state theory, at kT/h over the highest in free energy of the top and the two sides, with no tunnelling, diffusion or count of equivalent paths. Where two fragments meet, a constant is per site, and is to be multiplied by both coverages. The adsorbate's atoms vibrate harmonically on a rigid slab, with imaginary modes and those under 50 cm⁻¹ raised to that, which understates the entropy of what is loosely bound. They leave out the layer's own vibrations and the entropy of its arrangements. The products apart have no energy here, so no rise to them is counted.", "°C": [200, 300, 400], "forward": {"rev-vdW-DF2_zero_point_change_to_the_top_eV": -0.09, "rev-vdW-DF2_prefactor_over_the_top_at_300_°C_per_s": "1.5e+13", "log10_rate_constant_per_s": {"rev-vdW-DF2": [1.9, 4.0, 5.4], "r²SCAN+rVV10": [3.3, 5.1, 6.3], "optB88-vdW": [3.7, 5.4, 6.7], "RPBE": [-7.2, -3.6, -1.0], "range": [10.9, 9.0, 7.7], "range_without_RPBE": [1.8, 1.4, 1.3]}}, "from_the_gas": {"about": "Of an ideal gas that is trapped at every collision, and then either leaves or takes this step, on 15 sites a nm².", "collisions_per_site_and_s_at_10_Pa": [3400.0, 3100.0, 2800.0], "log10_chance_per_collision": {"rev-vdW-DF2": [-12.5, -11.1, -10.0], "r²SCAN+rVV10": [-9.1, -8.3, -7.7], "optB88-vdW": [-8.4, -7.7, -7.2], "RPBE": [-29.1, -24.8, -21.7], "range": [20.7, 17.1, 14.5], "range_without_RPBE": [4.1, 3.4, 2.8]}}}, "in_rev-vdW-DF2": {"apart": {"Ru(hfac)2(CO)2*": "no bond to the slab"}, "along_the_path": {"before": {"eV_against_the_top_on_the_structures_mesh": -1.07, "parting_Ru1–O11_Å": 2.05, "bonded": "no bond to the slab"}, "top": {"eV_against_the_top_on_the_structures_mesh": 0.0, "parting_Ru1–O11_Å": 2.09, "bonded": "no bond to the slab"}, "after": {"eV_against_the_top_on_the_structures_mesh": -0.91, "parting_Ru1–O11_Å": 2.11, "bonded": "Ru to 1 Zn; O to 1 Zn"}}, "at_the_top": {"bonds_to_the_slab_Å": "none, and the nearest contact is 2.37 Å", "own_bonds_Å": {"Ru1–C2": 1.84, "C2–O3": 1.15, "Ru1–C4": 1.86, "C4–O5": 1.16, "O6–C7": 1.26, "C7–C8": 1.4, "C8–C10": 1.39, "Ru1–O11": 2.09, "C10–O11": 1.27, "C10–C12": 1.54, "C12–F13": 1.35, "C12–F14": 1.35, "C12–F15": 1.35, "C7–C16": 1.55, "C16–F17": 1.35, "C16–F18": 1.35, "C16–F19": 1.36, "Ru1–O20": 2.14, "O20–C21": 1.26, "C21–C22": 1.4, "C22–C24": 1.39, "Ru1–O25": 2.06, "C24–O25": 1.27, "C24–C26": 1.54, "C26–F27": 1.34, "C26–F28": 1.36, "C26–F29": 1.35, "C21–C30": 1.55, "C30–F31": 1.35, "C30–F32": 1.35, "C30–F33": 1.34}, "bader_charge_e": -0.58, "bader_charges_e": {"Ru1": 1.2, "C2": 1.01, "O3": -1.07, "C4": 0.93, "O5": -1.13, "O6": -1.15, "C7": 0.86, "C8": -0.03, "C10": 0.79, "O11": -1.09, "C12": 1.75, "F13": -0.62, "F14": -0.64, "F15": -0.63, "C16": 1.73, "F17": -0.65, "F18": -0.62, "F19": -0.65, "O20": -1.08, "C21": 0.83, "C22": -0.02, "C24": 0.79, "O25": -1.07, "C26": 1.77, "F27": -0.64, "F28": -0.64, "F29": -0.62, "C30": 1.77, "F31": -0.62, "F32": -0.61, "F33": -0.62}, "work_function_eV": {"the_layer_alone": 4.74, "with_it": 4.88}, "wavenumbers_cm-1": "53i 8 14 17 20 24 29 30 34 41 42 48 51 58 62 71 75 86 97 97 98 107 119 128 142 167 180 194 207 236 240 246 251 258 273 298 315 318 341 360 393 407 411 460 468 478 483 488 492 500 503 511 531 545 548 558 567 576 584 644 667 688 694 709 718 718 746 780 789 798 805 914 932 1047 1059 1064 1079 1081 1096 1115 1124 1127 1138 1146 1149 1196 1208 1250 1280 1435 1463 1516 1527 1557 1580 1929 2017 3118 3140"}}, "notes": ["Ru(hfac)2(CO)2* is bound differently on the clean face (O to 1 Ru (×3); C to 1 Ru (×5)), so the two faces' values are of unlike states.", "Ru(hfac)2(CO)2* is taken as it lands from the gas, with no full bond from its Ru to the slab. A form with one may be much lower, and may be the one in which it lands on another face.", "On the clean face, the saddle's mode hardly changes the reacting Ru–O distance, so it's mainly another motion, such as a turn, a slide or an approach to the slab.", "The two faces' tops are bound in unlike ways, so their difference includes a change of path.", "In RPBE the reactant lies above the free molecule at this structure, so barriers and rates from that state mean little there."], "run_times": ["a search for a fragment's layers with the learned potential PET-MAD (129 atoms): 1,921 s on 16 vCPUs (Intel Xeon).", "anneals by molecular dynamics, and relaxations with a learned potential, and not DFT (125 atoms): 133 s on one shared H100.", "relaxations with a learned potential, and not DFT (125 atoms): 1 s on one shared H100.", "rev-vdW-DF2 relaxation of a slab in our DFT code, 2 runs (125 atoms): 103 to 199 s each on 16 vCPUs (AMD EPYC, Intel Xeon).", "rev-vdW-DF2 single point on a slab in our DFT code, with a search for lower electronic states, 2 runs (125 atoms): 157 to 946 s each on 16 vCPUs (AMD EPYC, Intel Xeon).", "a search for a fragment's poses with the learned potential PET-MAD (158 atoms): 1,440 s on 16 vCPUs (Intel Xeon).", "a search for a step's saddles with the learned potential PET-MAD (158 atoms): 7,481 s on 16 vCPUs (AMD EPYC).", "rev-vdW-DF2 search for a saddle and its ends in our DFT code, with the learned potential PET-MAD choosing the steps (158 atoms): 21,861 s on 16 vCPUs (Intel Xeon).", "a run of our DFT code that needed more memory, 2 runs (125 to 158 atoms): 373 to 904 s each on 16 vCPUs (Intel Xeon).", "rev-vdW-DF2 single point on a slab in our DFT code, with a search for lower electronic states, 2 runs (125 to 158 atoms): 466 to 1,051 s each on 32 vCPUs (AMD EPYC, Intel Xeon).", "r²SCAN+rVV10 single point on a slab in our DFT code, with a search for lower electronic states, 2 runs (125 to 158 atoms): 500 to 1,070 s each on 16 vCPUs (AMD EPYC, Intel Xeon).", "optB88-vdW single point on a slab in our DFT code, with a search for lower electronic states, 2 runs (125 to 158 atoms): 170 to 319 s each on 16 vCPUs (Intel Xeon).", "RPBE single point on a slab in our DFT code, with a search for lower electronic states, 2 runs (125 to 158 atoms): 166 to 339 s each on 16 vCPUs (Intel Xeon).", "rev-vdW-DF2 force constants of an adsorbate by finite differences in our DFT code, 6 runs (158 atoms): 2,104 to 5,553 s each on 16 vCPUs (Intel Xeon)."]}